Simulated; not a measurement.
{"formula": "Ba2Ag12Al5", "space_group": "R-3m", "property": "optical response and colour of a metal", "method": {"name": "r²SCAN", "program": "dft", "known_error": "In our tests on 21 metals, its reflectance near 633 nm missed the measured one by 4 percentage points in the median, but by 19 to 28 in copper, TiN and AuAl₂, and in an earlier test by 38 in VN."}, "notes": ["The spectrum is that of independent particles, without local fields or spin–orbit coupling. The free electrons' damping isn't calculated, but taken as 0.1 eV. The transitions between bands are smeared by 0.1 eV, and their lifetimes, which would smooth peaks and dips, are left out.", "A reflectance is a flat surface's at normal incidence, and the colour is that of its mirror reflection in daylight. They and ε are means over polarisations. The film is free-standing and has that mean ε, and the sunlight is AM1.5G. The sphere is far smaller than the wavelength, and a value for a range is a mean over photon energy.", "r²SCAN puts the filled d bands of Ag too high, so any transitions from them begin too low, in a true metal by some tenths of an eV.", "The lowest plasmon is taken as the first energy at which ε₁ rises through zero with an ε₂ under 2, or under 5 if that zero is sharp. The strongest peak of energy loss can lie far higher. Over 8 eV ε₁ often grazes zero, so the plasmon can be many eV wide, and another zero could have counted. Its energy hasn't been tested against measurement."], "values": {"unscreened_plasma_energy_of_free_electrons_eV": 3.94, "least_unscreened_plasma_energy_over_polarisations_eV": 3.77, "polarisation_of_plasmon_and_onset": "along c", "lowest_plasmon_eV": 8.84, "interband_onset_eV": null, "reflectance_percent": {"450 nm": 61, "550 nm": 63, "633 nm": 67, "650 nm": 68}, "permittivity_at_633_nm": {"ε1": -11, "ε2": 14}, "interband_ε2": {"0.5 eV": 101, "0.75 eV": 77, "1 eV": 52, "1.25 eV": 34, "1.5 eV": 22, "2 eV": 14, "3 eV": 7.9, "5 eV": 4.1}, "plasmonic_quality_−ε1/ε2_at_633_nm": 0.8, "colour_CIELAB": {"L*": 84, "a*": 2, "b*": 3, "C*": 3}, "sunlight_absorbed_by_an_opaque_piece_percent": 30, "daylight_through_a_10_nm_film_percent": 31, "width_of_hyperbolic_range_eV": 0.0, "absorption_of_a_small_sphere_in_water_um2_per_um3": {"400 to 700 nm": 21, "700 to 1350 nm": 3.8}, "mean_interband_ε2_from_800_to_2500_nm": 56}, "structure": {"cell": {"a": 9.656, "c": 14.055}, "sites": [["Ba", "6c", 0, 0, 0.3543], ["Ag", "18f", 0.2916, 0, 0], ["Ag", "18h", 0.1537, 0.8463, 0.183], ["Al", "6c", 0, 0, 0.0945], ["Al", "9d", 0.5, 0, 0.5]], "relaxed_in": "r²SCAN", "starting_structure": "a calculated one from the Alexandria database"}, "ground_state": {"method": "r²SCAN", "program": "dft", "energy_above_hull_meV_per_atom": 40, "magnetic_order": "none"}, "notes_on_the_results": {"notes": ["The free electrons' plasma energy is 3.94 eV (3.8 across c and 4.3 along c). The plasmon is given for light polarised along c, where the crystal conducts best. With the transitions between bands, the lowest plasmon lies at 8.84 eV, where that polarisation's ε₁ rises through zero and ε₂, with the free electrons' part, is 1.7.", "For light polarised along c, the ε₂ of the transitions between bands is already over 1 at 0.3 eV, the lowest energy that is looked at, so no onset is given. A clear window, in which it stays under 1 just above the plasmon, is looked for only where the plasmon lies under 5 eV.", "At 633 nm, by axis, ε is −14 + 15i across c and −7.0 + 13i along c. Depending on the polarisation, it reflects 71% across c and 60% along c, a contrast of 11 points.", "The absorption of a small sphere of it in water has no strong, clear peak between 0.5 and 5 eV, but rises to 104 μm² per μm³ by 5 eV. The sphere's plasmon needs ε₁ near −3.5 and a small ε₂."]}, "run_times": {"this_property": ["r²SCAN single point with independent-particle optics (19 atoms, 175 k-points, 253 bands, k·p interpolation between the k-points): 6.0 min on 4 vCPUs (Intel Xeon)."]}}